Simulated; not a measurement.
{"formula": "KSr2NpBr8", "space_group": "P2/m", "property": "magnetic ground state among collinear orders", "method": {"name": "r²SCAN+U (U = 1 eV on Np)", "program": "dft", "known_error": "Our tests don't give its error for the magnetic order of a compound of Np or Pu, and it can choose the wrong order, or give one to a crystal that really has none."}, "notes": ["The moments are spins alone, and a site's is that within a sphere whose radius is about 0.4 of its atom's shortest bond.", "The values with spin–orbit coupling rest on a further run, with no atom moved and the spins started along c. All the others leave it out. A small change in an actinide's spin doesn't show that the coupling matters little.", "The moments on neptunium are the spins alone, without the orbital moment, which opposes the spin and is usually as large or larger. The real moments on neptunium, and their order, may be quite different, or they may vanish.", "With spin–orbit coupling a gap in r²SCAN+U is usually too narrow, so it needn't be nearer the real one than the gap without."], "caution": "Some of these results are doubtful; see the notes after them.", "structure": {"cell": {"a": 6.949, "b": 9.351, "c": 7.127, "beta": 90.13}, "sites": [["K", "1a", 0, 0, 0], ["Sr", "2l", 0.5, 0.2459, 0.5], ["Np", "1b", 0, 0.5, 0], ["Br", "2m", 0.2623, 0, 0.3622], ["Br", "2n", 0.2541, 0.5, 0.3356], ["Br", "4o", 0.2444, 0.2781, 0.8479]], "relaxed_in": "r²SCAN+U (U = 1 eV on Np)", "starting_structure": "a calculated one from the Alexandria database"}, "values": {"magnetic_order": "ferromagnetic", "kind_of_order_is_decided_in_this_method": false, "net_moment_μB_per_formula_unit": 4.0, "magnetisation_T": 0.1, "site_moments_μB": {"Np": 3.78}, "with_spin_orbit": {"sizes_of_spin_moments_μB": {"Np": 3.65}, "net_spin_moment_μB_per_formula_unit": 3.89}, "without_it_on_the_same_k_points": {"sizes_of_spin_moments_μB": {"Np": 3.78}, "net_spin_moment_μB_per_formula_unit": 4.0}}, "ground_state": {"method": "r²SCAN+U", "program": "dft", "energy_above_hull_meV_per_atom": 51}, "notes_on_the_results": {"notes": ["The lowest orders that were compared lie within 1 meV per magnetic atom of each other, so in this method the crystal would order only below about 10 K, if at all, unless other pairs of spins couple more strongly.", "The magnetic order is undecided, since the lowest states are too close to rank with confidence. One of them has opposed spins and no net moment, and the values are for another.", "This is the lowest state found from eight collinear starts. With the full k-points, and relaxed only where that promised a gain, the best other state, in which the share of Np–Np pairs that are opposed is none at 6.95 Å, none at 7.13 Å and all at 9.35 Å, lies within 0.1 meV per Np of it.", "The electrons with a U may settle in several states, and this is the lowest that a search found in this cell."]}}